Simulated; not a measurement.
{"formula": "RbVWO6", "space_group": "P312", "property": "Bader charges", "method": {"name": "r²SCAN, with Bader's analysis of the density", "program": "our DFT code", "known_error": "In our tests on over 100 crystals, our DFT code's and VASP's mean charges of an element differed by 0.01 e in the median, and by about 0.3 e at most, in perchlorates, where our DFT code's match a calculation with all the electrons."}, "notes": ["A Bader charge is not an oxidation state: in a salt it's usually smaller, and in an alloy it also counts how the atoms share the space.", "Our own script averages the atoms' charges, and gives any maximum of the density on a bond between two like atoms of a non-metal or metalloid to those atoms.", "The values leave out spin–orbit coupling.", "The remaining notes are on the crystal's structure and ground state.", "In our tests on thirteen oxides of pentavalent V, the gap in r²SCAN was from 13% narrower than the measured one to 30% wider, and more often wider."], "structure": {"cell": {"a": 5.109, "c": 6.218}, "sites": [["Rb", "1a", 0, 0, 0], ["V", "1d", "1/3", "2/3", 0.5], ["W", "1f", "2/3", "1/3", 0.5], ["O", "6l", 0.0059, 0.416, 0.6769]], "relaxed_in": "r²SCAN", "starting_structure": "a calculated one from the Alexandria database"}, "values": {"mean_charges_e": {"Rb": 0.92, "V": 2.36, "W": 3.12, "O": -1.07}, "mean_basin_volumes_Å3": {"Rb": 27.1, "V": 6.3, "W": 8.9, "O": 15.5}}, "ground_state": {"method": "r²SCAN", "program": "our DFT code", "energy_above_hull_meV_per_atom": 100, "magnetic_order": "none"}, "notes_on_the_results": {"notes": ["The basins leave out 4% of the cell, where the density is under 0.001 electrons per bohr³."]}, "run_times": {"this_property": ["Our DFT code, r²SCAN single point with Bader charges (9 atoms, 294 k-points): 14 s on 4 vCPUs (Intel Xeon)."]}}